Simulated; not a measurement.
{"formula": "NaSmP2S6", "space_group": "P2_1/c", "property": "relaxed structure and ground state", "method": {"name": "optB86b-vdW", "program": "VASP 6.6.1", "in_general": "The crystal is relaxed with density functional theory in VASP, a plane-wave PAW code, using optB86b-vdW, a nonlocal van der Waals functional, with spin. DFT starts from a learned potential's guess (PET-MAD or PET-OMat) where that lies near the starting structure, and from the starting structure too where the guess goes far. A few collinear magnetic orders are tried wherever a moment survives, and the relaxation keeps the starting symmetry unless such an order lowers it. All this is at 0 K, for perfectly ordered crystals, without zero-point energy, spin–orbit coupling or a Hubbard U. VASP gives the energies, forces and stresses, and our own optimiser moves the atoms and the cell, with the stress corrected for the finite cutoff.", "caveats": ["Sm's empty 4f level may really lie below the conduction band, and narrow the gap.", "Holding 4f in the core can leave false steps in formation energy against La and Lu, which keep it in the valence. We haven't measured them in optB86b-vdW. A frozen 4f shell overstates the lanthanides' contraction. In our r²SCAN tests against measured cells, insulators' volumes were typically 2% too large with Pr or Nd and 1 to 2% too small with Dy to Tm, against 0.5% too large with Y, La or Lu.", "Our PAW files hold the 4f electrons of Sm in the core, as those of a trivalent ion, so its 4f moments and levels are left out unless a method treats that shell by name."]}, "notes": ["Sm is calculated as trivalent, with its 4f electrons held in the core, so their moment and levels are left out."], "values": {"volume_Å3_per_atom": 21.65, "density_g_per_cm3": 3.28, "formation_energy_eV_per_atom": -0.989, "band_gap_eV": 2.72, "least_direct_gap_eV": 2.79, "magnetic_order_without_4f_moments": "none"}, "structure": {"cell": {"a": 11.554, "b": 7.306, "c": 11.023, "beta": 111.49}, "sites": [["Na", "4e", 0.1433, 0.1099, 0.379], ["Sm", "4e", 0.3457, 0.6111, 0.5894], ["P", "4e", 0.1895, 0.6153, 0.2455], ["P", "4e", 0.3232, 0.1048, 0.7488], ["S", "4e", 0.0833, 0.5047, 0.3354], ["S", "4e", 0.1163, 0.6998, 0.0572], ["S", "4e", 0.2135, 0.2007, 0.1303], ["S", "4e", 0.3053, 0.6828, 0.8519], ["S", "4e", 0.4073, 0.1903, 0.9382], ["S", "4e", 0.4501, 0.521, 0.1848]], "relaxed_in": "optB86b-vdW", "starting_structure": "a measured one from the Crystallography Open Database", "before_relaxation": {"space_group": "P2_1/c", "cell": {"a": 11.579, "b": 7.299, "c": 11.072, "beta": 111.3}, "sites": [["Na", "4e", 0.1397, 0.109, 0.3791], ["Sm", "4e", 0.3461, 0.6099, 0.5906], ["P", "4e", 0.1927, 0.6145, 0.2493], ["P", "4e", 0.3232, 0.1036, 0.7495], ["S", "4e", 0.0879, 0.5068, 0.3385], ["S", "4e", 0.1191, 0.7004, 0.0651], ["S", "4e", 0.216, 0.2029, 0.1333], ["S", "4e", 0.307, 0.6853, 0.8547], ["S", "4e", 0.407, 0.1877, 0.9356], ["S", "4e", 0.4491, 0.5197, 0.1857]]}}, "measured": ["Measured at an unlisted temperature: a = 11.579 Å, b = 7.299 Å, c = 11.072 Å and β = 111.30° (Goh et al., Journal of Solid State Chemistry 160, 195, 2001; COD 1526110). The relaxed volume is 0.7% smaller. In the measured cell, the relaxed fractional coordinates put every atom within 0.09 Å of its measured place."], "notes_on_the_results": {"notes": ["Relaxed NaSmP₂S₆: space group P2_1/c, 40 atoms in the primitive cell, 21.65 Å³ per atom, 3.28 g/cm³", "Neighbours: Na has 8 S at 2.92 to 3.39 Å [1 more S at 4.01 Å]. Sm has 9 S at 2.87 to 3.38 Å. P1 and P2 have 3 S at 2.01 to 2.06 Å and 1 P at 2.22 Å. S1 has 1 P at 2.01 Å, 2 Na at 2.92 and 2.96 Å and 1 Sm at 3.38 Å. S2 and S3 have 1 P at 2.03 Å, 1 Sm at 2.87 to 2.89 Å and 2 Na at 2.93 to 3.39 Å. S4 and S5 have 1 P at 2.05 Å, 2 Sm at 2.91 to 3.14 Å and 1 Na at 2.93 to 3.22 Å. S6 has 1 P at 2.06 Å and 2 Sm at 2.90 and 2.98 Å. The shortest Sm–P distance is 3.53 Å and Na–P 3.58 Å.", "Formation energy: −0.989 eV per atom, from bcc Na (space group Im-3m), rhombohedral Sm (space group R-3m), black P (space group Cmce; measured enthalpies usually start from red P or else from white P, which lies higher) and orthorhombic S₈ (space group Fddd).", "Holding 4f in the core can leave false steps in formation energy against La and Lu, which keep it in the valence. We haven't measured them in optB86b-vdW. A frozen 4f shell overstates the lanthanides' contraction. In our r²SCAN tests against measured cells, insulators' volumes were typically 2% too large with Pr or Nd and 1 to 2% too small with Dy to Tm, against 0.5% too large with Y, La or Lu. Sm's empty 4f level may really lie below the conduction band, and narrow the gap.", "Magnetism: no moments survive from a start with parallel spins. Sm's 4f moment is left out, since its 4f electrons are held in the core.", "Band gap (optB86b-vdW): 2.72 eV, indirect, from a point near k = (0.38, 0.25, −0.38) to a point near k = (0.04, 0, −0.4). At their nearest, the two edges' k-points lie 0.29 Å⁻¹ apart. The least direct gap is 2.79 eV, at Γ. Here k is in the reciprocal axes of the conventional cell."]}, "run_times": {"this_calculation": ["The learned potential PET-OMat, first guess at the structure, which DFT may not use (40 atoms): 16 s on 4 vCPUs (AMD EPYC).", "VASP, optB86b-vdW single point, 2 runs (40 atoms): 1.9 min (9 k-points, spin-polarised, light settings) and 3.2 min (24 k-points) on 32 vCPUs (Intel Xeon).", "The learned potential PET-OMat, finite-difference Hessian to precondition DFT's relaxation (40 atoms): 12 s on 4 vCPUs (AMD EPYC).", "VASP, optB86b-vdW relaxation (40 atoms, 9 k-points, 4 steps): 7.1 min on 32 vCPUs (AMD EPYC).", "VASP, optB86b-vdW single point with band energies (40 atoms, 12 k-points, bands at 101 k-points): 12 min on 32 vCPUs (AMD EPYC).", "Together these used 13 vCPU-hours."]}}